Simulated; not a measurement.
{"formula": "WCo2Rh", "space_group": "Cmcm", "property": "Bader charges", "method": {"name": "r²SCAN, with Bader's analysis of the density", "program": "our DFT code", "known_error": "In our tests on over 100 crystals, our DFT code's and VASP's mean charges of an element differed by 0.01 e in the median, and by about 0.3 e at most, in perchlorates, where our DFT code's match a calculation with all the electrons."}, "notes": ["A Bader charge is not an oxidation state: in a salt it's usually smaller, and in an alloy it also counts how the atoms share the space.", "Our own script averages the atoms' charges, and gives any maximum of the density on a bond between two like atoms of a non-metal or metalloid to those atoms.", "Electrons between the atoms, as in an electride, count as an atom's unless the density has a maximum there.", "The values leave out spin–orbit coupling.", "The remaining notes are on the crystal's structure and ground state.", "r²SCAN puts the magnetic metals Cr, Fe and Co too low in energy beside many of their compounds, so one that has been made can seem unstable, most of all where that element is among its competing phases.", "r²SCAN can give a metal moments that are too large, or that the real one lacks, and can choose the wrong order."], "values": {"mean_charges_e": {"W": 0.87, "Co": -0.08, "Rh": -0.7}, "mean_basin_volumes_Å3": {"W": 13.4, "Co": 10.7, "Rh": 15.1}}, "structure": {"cell": {"a": 5.315, "b": 8.937, "c": 4.208}, "sites": [["W", "4c", 0, 0.1626, 0.25], ["Co", "8g", 0.2436, 0.9209, 0.25], ["Rh", "4c", 0, 0.6616, 0.25]], "relaxed_in": "r²SCAN", "starting_structure": "a calculated one from the Open Quantum Materials Database"}, "ground_state": {"method": "r²SCAN", "program": "our DFT code", "energy_above_hull_meV_per_atom": 64, "magnetic_order": "antiferromagnetic"}, "run_times": {"this_property": ["Our DFT code, r²SCAN single point with Bader charges (16 atoms, 432 k-points, spin-polarised): 58 s on 16 vCPUs (AMD EPYC)."]}}